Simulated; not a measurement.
{"formula": "C9H11FN6O2", "space_group": "P-1", "property": "effective masses", "method": {"name": "r²SCAN+rVV10 without spin–orbit coupling or phonons, as the bare bands' conductivity masses, averaged over each edge's carriers at 300 K", "program": "The DFT code and BoltzTraP2 26.3.1"}, "notes": ["A carrier's mass is the harmonic mean over directions.", "The distance to the next band is the least at one k-point, among the states within 0.1 eV of the edge.", "A density-of-states mass gives the effective density of states at 300 K, and can lie under the conductivity mass where a band isn't parabolic.", "Values are capped at 50 mₑ. A heavier mass is only rough, and the interpolation's noise can make it far too light.", "Coordinates of k are in the reciprocal axes of the conventional cell.", "The remaining notes are on the crystal's structure and ground state.", "In a crystal of molecules, the gap in r²SCAN+rVV10 was typically 35 to 45% narrower than by G₀W₀ in our tests."], "values": {"electron_mass_mₑ": 4.1, "electron_masses_by_direction_mₑ": {"at 15° from [111]": 2.2, "at 23° from [11−1]": 4.3, "at 25° from [1−10]": 16}, "electron_density_of_states_mass_mₑ": 4.3, "effective_density_of_conduction_states_at_300_K_per_cm3": 2.3e+20, "conduction_bottom_at": "zone-boundary point k = (0.5, 0, 0)", "distance_to_the_next_conduction_band_eV": 0.0, "hole_mass_mₑ": 14, "hole_masses_by_direction_mₑ": {"along a": 6.5, "at 6° from [01−1]": 17, "at 10° from [011]": "over 50"}, "hole_density_of_states_mass_mₑ": 9.5, "effective_density_of_valence_states_at_300_K_per_cm3": 7.3e+20, "valence_top_at": "near k = (0.49, 0.24, 0.34)", "distance_to_the_next_valence_band_eV": 0.03}, "structure": {"cell": {"a": 4.336, "b": 10.149, "c": 12.439, "alpha": 76.25, "beta": 88.43, "gamma": 81.62}, "sites": [["C", "2i", 0.0156, 0.2048, 0.1585], ["C", "2i", 0.066, 0.8078, 0.9483], ["C", "2i", 0.0882, 0.6466, 0.3474], ["C", "2i", 0.1934, 0.2999, 0.1673], ["C", "2i", 0.2292, 0.3643, 0.9702], ["C", "2i", 0.3328, 0.842, 0.2586], ["C", "2i", 0.3608, 0.745, 0.4547], ["C", "2i", 0.4331, 0.8442, 0.3654], ["C", "2i", 0.4754, 0.7374, 0.5682], ["H", "2i", 0.0779, 0.7352, 0.178], ["H", "2i", 0.1421, 0.5136, 0.5933], ["H", "2i", 0.1803, 0.4441, 0.7393], ["H", "2i", 0.2576, 0.3178, 0.2454], ["H", "2i", 0.3024, 0.9042, 0.037], ["H", "2i", 0.2812, 0.7361, 0.6261], ["H", "2i", 0.3393, 0.9582, 0.8918], ["H", "2i", 0.3651, 0.3582, 0.4044], ["H", "2i", 0.4023, 0.1767, 0.4296], ["H", "2i", 0.4356, 0.4523, 0.0828], ["H", "2i", 0.4254, 0.0791, 0.6268], ["O", "2i", 0.3387, 0.4386, 0.8866], ["O", "2i", 0.3927, 0.9216, 0.17], ["N", "2i", 0.0436, 0.2721, 0.9612], ["N", "2i", 0.0801, 0.4495, 0.6648], ["N", "2i", 0.1545, 0.7405, 0.2555], ["N", "2i", 0.1898, 0.6459, 0.4475], ["N", "2i", 0.2524, 0.8958, 0.9588], ["N", "2i", 0.2986, 0.3791, 0.0739], ["F", "2i", 0.0956, 0.8772, 0.7519]], "relaxed_in": "r²SCAN+rVV10", "starting_structure": "a measured one from the Crystallography Open Database"}, "ground_state": {"method": "r²SCAN+rVV10", "program": "dft", "energy_above_hull_meV_per_atom": 151, "magnetic_order": "none"}, "notes_on_the_results": {"notes": ["The valence band comes within 0.02 eV of its top at the zone-boundary point k = (0.5, 0, 0) too.", "Holes, whose edge lies at a point near k = (0.49, 0.24, 0.34): 6.50 mₑ along a, 17.4 at 6° from [01−1] and 180 at 10° from [011], with a harmonic mean of 13.8. Their band comes within 0.02 eV of that edge at the zone-boundary point k = (0.5, 0, 0), where the gap counts as direct. Their density-of-states mass, with all bands and valleys, is 9.47 mₑ. At the edge's own wavevector, the next band lies 0.09 eV lower. Among the states within 0.1 eV of the edge, that vertical distance falls to about 0.03 eV.", "The remaining notes are on the crystal's structure and ground state.", "Its volume ends 6% smaller than in the measured structure from which it began. The calculation leaves out thermal and zero-point expansion."], "on_the_method": {"known_error": "We have no test on crystals of molecules or on bands as narrow as its electrons' and holes', whose masses depend strongly on the functional, and whose real carriers often hop as small polarons."}}, "run_times": {"this_property": ["r²SCAN+rVV10 single point with band energies, 6 runs (58 atoms, 20 k-points): from 11 s (bands at 1 k-point) to 85 s (bands at 320 k-points) on 16 vCPUs, summing to 4.5 min.", "BoltzTraP2, band interpolation and Boltzmann transport (58 atoms, 7 bands, 395 irreducible k-points): 6 s on 4 vCPUs (AMD EPYC).", "Together these used 72 vCPU-minutes."]}}